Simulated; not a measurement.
{"formula": "Rb2PuO2Cl4", "space_group": "C2/m", "property": "electric field gradients and quadrupole couplings", "method": {"name": "r²SCAN+U (U = 1 eV on Pu)", "program": "dft", "known_error": "In our tests on 74 crystals, none a known magnet or with a U, 83 quadrupole couplings lay typically 10% from the measured ones, but small ones can be far off, and in four salts with nearly degenerate d orbitals Fe's Mössbauer splittings were mostly 1.6 to 3 times too large."}, "notes": ["The gradients are for atoms at rest. Vzz is the tensor's principal value of largest size. A coupling is the size of eQVzz/h, for the isotope's tabulated quadrupole moment Q (Stone, IAEA, INDC(NDS)-0833, 2021).", "Spin–orbit coupling is left out, which can move the gradients at and beside Pu. In our tests it moved some heavy elements' by next to nothing, and Bi's in Bi₂Se₃ by over half.", "The gradients are those of the magnetic state, whose order, uneven filling of the orbitals or slight distortion can give a site a gradient or an asymmetry that the structure's symmetry forbids. Where it makes a site's atoms differ, the largest is given. An NQR line leaves out the hyperfine field of that order, which would split it.", "The remaining notes are on the crystal's structure and ground state.", "r²SCAN+U can choose the wrong magnetic order, or give one to a crystal that really has none."], "caution": "Some of these results are doubtful; see the notes after them.", "values": {"sites": {"Rb": {"Vzz_1e21_V_per_m2": -1.01, "asymmetry": 0.33, "isotope": "87Rb", "quadrupole_coupling_size_MHz": 3.25, "highest_NQR_line_MHz": 1.66}, "Pu": {"Vzz_1e21_V_per_m2": null}, "O": {"Vzz_1e21_V_per_m2": 2.75, "asymmetry": 0.06, "isotope": "17O", "quadrupole_coupling_size_MHz": 1.7, "highest_NQR_line_MHz": 0.51}, "Cl": {"Vzz_1e21_V_per_m2": 5.58, "asymmetry": 0.97, "isotope": "35Cl", "quadrupole_coupling_size_MHz": 11.0, "highest_NQR_line_MHz": 6.32}}}, "structure": {"cell": {"a": 11.521, "b": 7.61, "c": 5.606, "beta": 94.4}, "sites": [["Rb", "4i", 0.3457, 0, 0.711], ["Pu", "2a", 0, 0, 0], ["O", "4i", 0.1102, 0, 0.2288], ["Cl", "8j", 0.1095, 0.2564, 0.7769]], "relaxed_in": "r²SCAN+U (U = 1 eV on Pu)", "starting_structure": "a measured one from the Crystallography Open Database"}, "ground_state": {"method": "r²SCAN+U", "program": "dft", "energy_above_hull_meV_per_atom": 0, "magnetic_order": "ferromagnetic", "kind_of_order_is_decided_in_this_method": false}, "notes_on_the_results": {"notes": ["In 10²¹ V/m², Vzz comes out as +126 (asymmetry 0.10) at Pu. That isn't given as a value, since the f shell may be partly filled, and this calculation can't be relied on for which of its orbitals are filled.", "By Löwdin's projections, Cl's p orbital along the axis of Vzz holds 1.77 electrons, and the two across it 1.88 each on average. These counts move charge from anions to cations, so they compare only between sites with like neighbours, and to about 0.03 electron. In our tests an imbalance of under 0.2 electron followed the gradient poorly.", "Where the asymmetry is near 1, Vzz's sign and axis say little.", "The remaining notes are on the crystal's structure and ground state.", "The ground state's moments on plutonium are the spins alone, without the orbital moments that spin–orbit coupling brings. The real moments on plutonium, and their order, may be quite different, or they may vanish.", "The magnetic order is undecided, since the lowest states are too close to rank with confidence.", "The gap depends on the order: in r²SCAN+U and on the same k-points, another state, with opposed spins and no net moment, has a gap that is 0.08 eV wider.", "The electrons with a U may settle in several states, and this is the lowest that a search found in this cell."]}, "run_times": {"this_property": ["r²SCAN+U single point with electric field gradients (9 atoms, 192 k-points, spin-polarised): 22 s on 16 vCPUs (AMD EPYC).", "r²SCAN+U single point (9 atoms, 192 k-points, spin-polarised): 28 s on 16 vCPUs (AMD EPYC).", "Together these used 13 vCPU-minutes."]}}